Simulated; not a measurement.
{"formula": "Ti2GeC", "space_group": "P6_3/mmc", "property": "relaxed structure and ground state", "method": {"name": "revPBE+D3", "program": "dft", "in_general": "The crystal is relaxed with density functional theory in a plane-wave PAW code, using revPBE+D3, with spin. That is revPBE, a GGA functional, with the D3(BJ) correction for dispersion forces. DFT starts from a learned potential's guess (PET-MAD or PET-OMat) where that lies near the starting structure, and from the starting structure too where the guess goes far. A few collinear magnetic orders are tried wherever a moment survives, and the relaxation keeps the starting symmetry unless such an order lowers it. All this is at 0 K, for perfectly ordered crystals, without zero-point energy, spin–orbit coupling or a Hubbard U."}, "values": {"volume_Å3_per_atom": 12.7, "density_g_per_cm3": 5.89, "formation_energy_eV_per_atom": -0.91, "band_gap_eV": 0.0, "magnetic_order": "none"}, "structure": {"cell": {"a": 3.026, "c": 12.813}, "sites": [["Ti", "4f", "1/3", "2/3", 0.5903], ["Ge", "2c", "1/3", "2/3", 0.25], ["C", "2a", 0, 0, 0]], "relaxed_in": "revPBE+D3", "starting_structure": "a calculated one from the Materials Project", "before_relaxation": {"space_group": "P6_3/mmc", "cell": {"a": 3.087, "c": 12.916}, "sites": [["Ti", "4f", "1/3", "2/3", 0.5893], ["Ge", "2c", "1/3", "2/3", 0.25], ["C", "2a", 0, 0, 0]]}}, "notes_on_the_results": {"notes": ["Relaxed Ti₂GeC: space group P6_3/mmc, 8 atoms in the primitive cell, 12.70 Å³ per atom, 5.89 g/cm³", "Neighbours: Ti has 3 C at 2.10 Å, 3 Ge at 2.69 Å and 9 Ti (3 at 2.90 and 6 at 3.03 Å). Ge has 6 Ti at 2.69 Å and 6 Ge at 3.03 Å [anticuboctahedron]. C has 6 Ti at 2.10 Å [CTi₆ octahedron].", "Formation energy: −0.910 eV per atom, from ω-Ti (space group P6/mmm; revPBE+D3 puts this form 19 meV per atom lower than hcp Ti), Ge (space group Fd-3m) and graphite (space group P6_3/mmc).", "Magnetism: no moments. No lower state came from starting with parallel spins.", "Band gap (revPBE+D3): none, so it is a metal. The density of states at the Fermi level, averaged over about 0.1 eV, is 0.36 per eV per atom."]}, "run_times": {"this_calculation": ["revPBE+D3 single point, 5 runs (8 atoms): from 6 s (432 k-points, light settings) to 8 s (432 k-points, spin-polarised, light settings) on 4 vCPUs (AMD EPYC), summing to 36 s.", "revPBE+D3 relaxation, 2 runs (8 atoms): 15 s (432 k-points, 7 steps) and 17 s (1,024 k-points, 4 steps) on 4 vCPUs (AMD EPYC).", "revPBE+D3 single point with band energies (8 atoms, 507 k-points, bands at 174 k-points): 18 s on 4 vCPUs (AMD EPYC).", "s-dftd3, D3 dispersion energies at several volumes (8 atoms): 1 s on 4 vCPUs (AMD EPYC).", "Together these used 5.8 vCPU-minutes."]}}